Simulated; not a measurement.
{"formula": "Ga(NH3)F3", "space_group": "Aem2", "property": "spin–orbit splittings at the band edges", "method": {"name": "r²SCAN with spin–orbit coupling", "program": "dft", "known_error": "In our tests on 11 semiconductors with no atom heavier than tellurium, r²SCAN's split-off energies were typically 5% under the measured ones (in Carrier and Wei, arXiv:cond-mat/0403409), while its gaps are usually too narrow, and its spin splittings have had only one test against measurement (Sakano et al., arXiv:1205.3005)."}, "notes": ["The bands, and so the gap, were made self-consistent with spin–orbit coupling, with no atom moved.", "Coordinates of k are in the reciprocal axes of the conventional cell.", "The remaining notes are on the crystal's structure and ground state.", "The gap in r²SCAN+rVV10 is typically 20 to 30% too narrow, by our tests."], "structure": {"cell": {"a": 5.416, "b": 5.428, "c": 9.566}, "sites": [["Ga", "4c", 0.2514, 0.25, 0], ["N", "4c", 0.2022, 0.25, 0.2038], ["H", "4c", 0.0198, 0.25, 0.2319], ["H", "8d", 0.2813, 0.0981, 0.2481], ["F", "4a", 0, 0, 0.4765], ["F", "4b", 0.5, 0, 0.0175], ["F", "4c", 0.2951, 0.25, 0.8087]], "relaxed_in": "r²SCAN+rVV10", "starting_structure": "a measured one from the Crystallography Open Database"}, "values": {"r²SCAN_gap_without_the_coupling_eV": 6.39, "r²SCAN_gap_with_the_coupling_eV": 6.39, "valence_top_at": "near k = (0.5, 0.53, 0)", "conduction_bottom_at": "Γ", "valence_spin_splitting_meV": 2, "conduction_spin_splitting_meV": 0, "conduction_spin_splitting_coefficient_α_eV_Å": "under 0.05"}, "ground_state": {"method": "r²SCAN+rVV10", "program": "dft", "energy_above_hull_meV_per_atom": 0, "magnetic_order": "none"}, "notes_on_the_results": {"notes": ["Without the coupling, neither edge is a threefold level that lies clear of the other bands, so no split-off energy is given.", "Spins at the valence edge: the band's two branches lie 2.4 meV apart. The edge is a valley away from the k-points at which time reversal makes them meet, so it has no linear coefficient.", "Spins at the conduction edge: the band's two branches lie within 1 meV of each other. Near Γ they have no splitting that is linear in k, or one with a coefficient under 0.05 eV Å."]}, "run_times": {"this_property": ["r²SCAN single point, 2 runs (16 atoms): 11 s (72 k-points) and 22 s (256 k-points) on 4 vCPUs (AMD EPYC).", "r²SCAN single point with band energies (16 atoms, 72 k-points, bands at 101 k-points): 8 s on 16 vCPUs (AMD EPYC).", "r²SCAN single point with band energies, 2 runs (16 atoms, 72 k-points): 11 s (bands at 14 k-points) and 11 s (bands at 17 k-points) on 4 vCPUs (AMD EPYC).", "r²SCAN+SOC single point with band energies (16 atoms, 72 k-points, with a search for the band edges over many further k-points): 17 s on 16 vCPUs (AMD EPYC).", "Together these used 10 vCPU-minutes."]}}